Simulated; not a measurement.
{"property": "capture of carriers at a defect's level", "host": "β-Ga₂O₃", "formula": "Ga2O3", "space_group": "C2/m", "defect": "Li on a site of Ga", "symbol": "Li_Ga", "level": "(0/-1)", "lies_on": "site 1 of Ga's 2 kinds (4 O at a mean 1.84 Å in the crystal)", "series": ["Capture at the levels of Li_Ga in β-Ga₂O₃", "Capture at the (0/-1) level of Li_Ga in β-Ga₂O₃, alone and with a neighbouring defect", "Capture at the (0/-1) level of defects on a site of Ga in β-Ga₂O₃", "Capture at the (0/-1) level of Li on a cation's site, in several hosts"], "method": "Every value is calculated by DFT, and not measured, in our plane-wave PAW DFT code. Each is under its method's name: the screened hybrid HSE06; DD-r²SCAN, which is r²SCAN with a share of 1/ε∞ = 0.265 of unscreened exact exchange; the middle-range hybrid HISS; or plain r²SCAN, whose gap is too narrow. The cell has 170 sites, on r²SCAN's lattice, with one mean-value k-point and smooth cutoffs centred on 510 eV (HSE06 and HISS) and 540 eV (DD-r²SCAN and r²SCAN). Each charge's start came from a search of many sites, shapes and spins in r²SCAN and HSE06, on an earlier build. HSE06 relaxed those starts. To find two states that a downhill path joins, one charge's structure is then given the other charge and relaxed. Each method relaxed both states at those spins, and followed each along the line through the minima, with closed shells kept unpolarised. Lower electronic states were searched for at both minima's structures, and not at the other points. The points take a looser SCF tolerance than the default, which moved a test's energy by under 0.2 meV. Where the carrier leaves its orbital on the defect, the difference of the two curves is extended as a straight line. Levels have Kumagai and Oba's correction (Phys. Rev. B 89, 195205), and count from that method's own band edges. The ions beyond the cell are added, as a second vibration that a point charge displaces, to the relaxation energies, Huang–Rhys factors, light, barriers and cross-sections. Cross-sections follow Alkauskas, Yan and Van de Walle (Phys. Rev. B 90, 075202), on each method's anharmonic curves. All take HSE06's electron–phonon coupling with the bands within 26 meV of the edge, uncorrected for the cell's charge, and a point charge's Sommerfeld factor at HSE06's harmonic mean mass. That analysis is by our own code. There is no spin–orbit coupling, dispersion term, vibrational entropy or narrowing of the gap by vibrations.", "lab_check": {"result": "This kind missed most of the marks that were set before it was compared with measurements. Only its levels passed. The figures are HSE06's, mostly for Si, Ge and GaN, and no gate oxide or silicon nitride was checked.", "levels": "Passed in HSE06 and DD-r²SCAN, and missed in the other two. 55 of 57 were found, and missed by 0.13 eV on average (10% of the gap), and by up to 0.67. DD-r²SCAN's missed by 0.13, HISS's by 0.18 and r²SCAN's by 0.28. Differences within a host missed by 0.14 eV, which is 90% of their mean size, though those over 0.2 eV had the right sign in 93% of pairs. The only three in oxides (Ga₂O₃ and ZnO) were all about 0.4 eV too shallow (34 to 71% of their depth). HSE06's gaps of GaN and AlN are 8% too narrow, and the other hybrids' 5 to 16% too wide. Oxides' gaps may be further off.", "relaxation_energies": "Missed. 20 were too large by 0.17 eV on average (53% of the measured mean), as an offset and not a factor, and the other hybrids' were larger still. In GaN about 0.07 eV of that comes from how the measured ones are defined. Changes within a host were good to 28%, and those over 0.1 eV had the right sign in 96% of pairs. Ten phonon energies were 37% too low, largely as they leave out the ions beyond the cell.", "light": "Missed. All 16 energies were too low, by 0.45 eV on average (17%; DD-r²SCAN's missed by 12% and HISS's by 11%) and by up to 1.3 in ZnO, though changes over 0.2 eV within a host all had the right sign. Ten widths in GaN were within 11% on average, but their order was unreliable.", "cross_sections": "Missed badly. 30 of 44 got a value. The 16 that release under three times their relaxation energy were off by a median factor of 10, and by up to 10⁵. The other 14 were off by a median factor of about 6,000, and by up to 10¹⁰ or more, nearly all too low, as were all 7 at attractive centres.", "barriers": "Missed. The cross-sections' own had a value for only 11, which missed by 0.02 eV on average, or as much as their size. Of the 16 classical barriers on the curves, 8 were under 0.1 eV, and the rest were 0.12 to 2.3 eV. So a high barrier or a small cross-section here doesn't show that the real capture is slow."}, "known_error": "A random sample, of 69 levels of 25 defects, was repeated in HSE06 in a cell about twice as large, at one k-point. In gaps over 2 eV the levels moved by 0.3% of the gap on average, the relaxation energies by 1.5% of their mean and the barriers by 5% of theirs. In narrower gaps those were 1.3%, 7% and 27%, the last mostly in a few cases. Cross-sections typically moved under twofold, but at worst by over 10⁵ (in Ge). By the later, fuller set of those repeats, about one in nine distances between the minima, and one in seven Huang–Rhys factors, moved by 10% or more. Searching 26 crossings in all coordinates changed their barriers by about 20% of their mean, and lowered 5 by over 0.1 eV. In a small cell, VASP's HSE06 repeated 172 sums of the two relaxation energies to 0.3% of their mean in the wider gaps, and to 0.5% in the narrower. In one more it ended in another electronic state, and was 55% higher. A barrier that rests on an extended curve is rough. Searching 61 defects again, with three times the random moves, found a lower state at 7 of their 183 stable charges (4%).", "definitions": "Q is the mass-weighted distance along the straight line from the higher charge's minimum (x = 0) to the lower's (x = 1). A charge's relaxation energy is its energy at the other's structure above its own minimum. Its phonon energy is from the cell's curvature along Q about that minimum, and its Huang–Rhys factor counts the phonons in its relaxation. A barrier on the curves is the least classical energy at which the two states meet, with the carrier at its band's edge. Tunnelling or a crossing off the line can make a real activation energy far lower, and a repulsive centre's field adds to it. Marcus's is (released − λ)²/4λ, for the mean relaxation energy λ, where the two are within twofold. A capture is inverted if it releases more than the final charge's relaxation energy. Light's energies are vertical ones, between the level and that band's edge. They're given where they lie in the gap and both charges keep the carrier on the defect, and don't show that it glows. A width is at half height, for a Gaussian. It takes one vibration along the line for all those in the cell, and so is narrower than they would give wherever soft and stiff ones both take part. A cross-section is for direct capture by many phonons alone, into one final structure, and is the coefficient over √(3kT/m), with the density-of-states mass. It leaves out capture through excited or hydrogen-like states, other vibrations, Auger capture and light, so a real one can be far larger. The carrier is taken to be in its band, though many oxides trap holes by themselves. A host's atom between the sites, with an empty site beside it, has sometimes just swung aside by about 1 Å, with its bonds whole. A small v is a vacancy.", "notes_with_values_in_HSE06_unless_they_name_another_method": ["In this host HSE06 traps a hole with no defect, about 0.24 eV from its band's edge. So a defect binds one only by as much as its level is deeper than that.", "Some of these results are doubtful; see the notes after them."], "band_gap_eV": {"HSE06": 4.21, "DD-r²SCAN": 5.54, "HISS": 5.39, "r²SCAN": 3.02}, "level_above_valence_band_eV": {"HSE06": 1.35, "DD-r²SCAN": 2.15, "HISS": 1.97, "r²SCAN": 0.61}, "distance_between_the_minima_u½Å": {"HSE06": 2.33, "DD-r²SCAN": 2.4, "HISS": 2.45, "r²SCAN": 2.35}, "longest_move_of_an_atom_Å": {"HSE06": 0.22, "DD-r²SCAN": 0.19, "HISS": 0.18, "r²SCAN": 0.18}, "part_of_each_relaxation_energy_from_ions_beyond_the_cell_eV": 0.3, "states": [{"charge": 0, "net_spin_μB": 2, "structure_in_HSE06": "One Li lies on a 4-fold site of Ga, with 4 O at 1.81 to 1.97 Å.", "relaxation_is_a_rough_one_from_an_extended_curve_in": "r²SCAN", "relaxation_energy_eV": {"HSE06": 1.04, "DD-r²SCAN": 1.29, "HISS": 1.36, "r²SCAN": 0.61}, "phonon_energy_meV": {"HSE06": 36, "DD-r²SCAN": 37, "HISS": 37, "r²SCAN": 26}, "Huang_Rhys_factor": {"HSE06": 24.0, "DD-r²SCAN": 30.0, "HISS": 32.0, "r²SCAN": 16.0}}, {"charge": -1, "net_spin_μB": 1, "structure_in_HSE06": "One Li lies on a 4-fold site of Ga, with 4 O at 1.83 to 2.04 Å.", "relaxation_energy_eV": {"HSE06": 1.2, "DD-r²SCAN": 1.42, "HISS": 1.48, "r²SCAN": 0.83}, "phonon_energy_meV": {"HSE06": 41, "DD-r²SCAN": 43, "HISS": 43, "r²SCAN": 28}, "Huang_Rhys_factor": {"HSE06": 26.0, "DD-r²SCAN": 30.0, "HISS": 31.0, "r²SCAN": 23.0}}], "electron_capture": {"reaction": "Li_Ga(0) + e⁻ → Li_Ga(-1)", "centre": "neutral", "energy_released_eV": {"HSE06": 2.86, "DD-r²SCAN": 3.39, "HISS": 3.42, "r²SCAN": 2.41}, "barrier_rests_on_an_extended_curve_in": "HSE06, DD-r²SCAN, HISS and r²SCAN", "barrier_on_the_curves_eV": {"HSE06": "0.6 to 0.8, by where the extension begins", "DD-r²SCAN": 0.68, "HISS": 0.6, "r²SCAN": 0.94}, "Marcus's_barrier_eV": {"HSE06": 0.68, "DD-r²SCAN": 0.76, "HISS": 0.7, "r²SCAN": 0.99}, "emitted_light_eV": {"HSE06": 1.66, "DD-r²SCAN": 1.97, "HISS": 1.94, "r²SCAN": 1.58}, "its_width_at_0_K_eV": {"HSE06": 0.49, "DD-r²SCAN": 0.6, "HISS": 0.62}, "absorbed_light_that_frees_the_carrier_eV": {"HSE06": 3.9, "DD-r²SCAN": 4.68, "HISS": 4.78}, "doubts_on_the_cross_section": "The coupling along the line is very weak, as it is where symmetry forbids it, so other vibrations, or a band just past the edge, may carry the capture.", "direct_multiphonon_cross_section_at_300_K_cm²": {"DD-r²SCAN": "under 1e-24", "HISS": 3.2e-24, "r²SCAN": "under 1e-24"}, "in_HSE06": {"coupling_eV_per_u½Å": 0.0026, "coupling_taken_at": "Li_Ga(0)", "Sommerfeld_factor_at_300_K": 1.0}}, "hole_capture": {"reaction": "Li_Ga(-1) + h⁺ → Li_Ga(0)", "centre": "attractive", "energy_released_eV": {"HSE06": 1.35, "DD-r²SCAN": 2.15, "HISS": 1.97, "r²SCAN": 0.61}, "barrier_rests_on_an_extended_curve_in": "HSE06, DD-r²SCAN, HISS and r²SCAN", "barrier_on_the_curves_eV": {"HSE06": 0.01, "DD-r²SCAN": 0.18, "HISS": 0.08, "r²SCAN": 0.0}, "Marcus's_barrier_eV": {"HSE06": 0.01, "DD-r²SCAN": 0.12, "HISS": 0.05, "r²SCAN": 0.0}, "emitted_light_eV": {"HSE06": 0.31, "DD-r²SCAN": 0.86, "HISS": 0.61}, "its_width_at_0_K_eV": {"DD-r²SCAN": 0.56}, "absorbed_light_that_frees_the_carrier_eV": {"HSE06": 2.54, "DD-r²SCAN": 3.57, "HISS": 3.45, "r²SCAN": 1.44}, "doubts_on_the_cross_section": "A value over 1.1e-14 cm² passes what s-wave scattering allows at 300 K, so it only shows that the capture is very fast.", "direct_multiphonon_cross_section_at_300_K_cm²": {"HSE06": 6e-14, "DD-r²SCAN": 1.4e-15, "HISS": 1.2e-14, "r²SCAN": 1.1e-13}, "its_range_among_the_hybrids_in_decades": 1.6, "in_HSE06": {"coupling_eV_per_u½Å": 0.011, "coupling_taken_at": "Li_Ga(0)", "Sommerfeld_factor_at_300_K": 28.0, "coefficient_at_300_K_cm³_per_s": 3.6e-07, "cross_section_cm²": {"150 K": 1.2e-13, "450 K": 3.9e-14}, "its_activation_energy_near_300_K_eV": -0.03}}, "agreement_between_methods": {"the_level_lies": {"in the gap's lower half": "HSE06, DD-r²SCAN, HISS and r²SCAN"}, "the_lower_barrier_on_the_curves_is": {"the hole's": "DD-r²SCAN, HISS and r²SCAN"}, "the_electron's_capture_is": {"inverted": "HSE06, DD-r²SCAN, HISS and r²SCAN"}, "the_hole's_capture_is": {"inverted": "HSE06, DD-r²SCAN, HISS and r²SCAN"}, "range_of_λ_among_the_hybrids_as_percent_of_its_mean": 24}, "atoms_in_HSE06": {"orbital_that_takes_the_carrier": "By Löwdin's projections at x = 0.5 and one k-point, which can make like atoms differ, it has 69% on O3 (mostly p) and 11% on O5 (mostly p), and 2% on the half of the atoms that is furthest from the defect.", "columns": "atom | place at x = 0, in Å from the defect's middle | move to x = 1, in Å | moments at x = 0 and 1, in μB | Bader charges likewise", "nearest_atoms": ["Li1 | 0.00 0.00 0.00 | 0.09 -0.08 0.04 | 0.01 0.01 | 0.89 0.89", "O1 | 1.09 1.44 0.11 | 0.01 0.00 -0.01 | 0.02 0.02 | -1.36 -1.36", "O2 | -1.38 -0.08 1.22 | 0.01 0.00 0.01 | 0.00 0.00 | -1.37 -1.37", "O3 | 1.04 -1.62 0.20 | 0.06 0.02 -0.10 | 0.78 0.02 | -0.82 -1.36", "O4 | -0.32 -0.08 -1.95 | -0.02 0.01 -0.01 | 0.86 0.86 | -0.78 -0.77", "Ga1 | -0.01 -3.14 -0.19 | 0.10 0.10 0.01 | 0.01 0.00 | 1.98 1.97", "O5 | 0.50 -1.61 2.67 | -0.05 0.00 0.21 | 0.12 0.00 | -1.28 -1.34", "O6 | 0.46 1.44 2.88 | 0.00 0.00 0.01 | 0.00 0.00 | -1.33 -1.34", "Ga2 | 3.04 -1.59 0.47 | -0.12 0.00 -0.05 | 0.01 0.00 | 2.04 2.04", "O7 | 2.81 -3.13 1.84 | -0.01 -0.03 0.01 | 0.00 0.00 | -1.35 -1.35", "O8 | 4.88 -1.62 1.12 | -0.06 0.00 0.00 | 0.00 0.00 | -1.35 -1.34"]}, "curves_in_HSE06": {"columns": "x | Q in u½Å | the cell's energy in eV above its own minimum, of Li_Ga(0) | of Li_Ga(-1). Brackets mark a point that the curve leaves out, as one charge's electrons are changing their state there or before it, and a dash one that wasn't obtained.", "points": ["-1.70 | -3.96 | 2.612 | –", "-1.26 | -2.93 | 1.407 | –", "-0.83 | -1.93 | 0.604 | (2.032)", "-0.40 | -0.94 | 0.143 | (1.400)", "0.00 | 0.00 | 0.000 | 0.901", "0.25 | 0.58 | 0.054 | 0.557", "0.50 | 1.17 | 0.213 | 0.259", "0.75 | 1.75 | 0.470 | 0.067", "1.00 | 2.33 | (0.739) | 0.000", "1.36 | 3.18 | (1.013) | 0.151", "1.72 | 4.02 | – | 0.614", "2.07 | 4.84 | – | 1.417", "2.43 | 5.68 | – | 2.621"]}, "repeats": {"HSE06_in_80_sites_at_one_k_point": {"level_above_valence_band_eV": 1.38, "distance_u½Å": 2.25, "relaxation_energies_eV": [1.03, 1.19], "barriers_eV": {"electron": "0.5 to 0.8, by where the extension begins", "hole": 0.02}}, "HSE06_in_340_sites_at_one_k_point": {"level_above_valence_band_eV": 1.35, "distance_u½Å": 2.4, "relaxation_energies_eV": [1.02, 1.19], "barriers_eV": {"electron": "0.6 to 0.9, by where the extension begins", "hole": 0.01}, "cross_sections_at_300_K_cm²": {"hole": 2.4e-14}}}, "host_crystal": {"primitive_cell_Å": ["0.0000 3.0398 0.0000", "-1.3888 0.0000 5.6410", "6.1283 -1.5199 0.0022"], "supercell_matrix": [[-2, -2, -1], [-4, 1, 0], [1, -1, -2]], "nearest_image_Å": 12.6, "means_over_directions_in_r²SCAN": {"optical_permittivity": 3.78, "static_permittivity": 11.0, "mean_longitudinal_optical_phonon_meV": 80}, "masses_of_one_band_and_valley_in_HSE06": {"electron": {"density_of_states": 0.27, "harmonic_mean": 0.27}, "hole": {"density_of_states": 3.7, "harmonic_mean": 3.6}}}, "notes_on_the_results": {"notes_with_values_in_HSE06_unless_they_name_another_method": ["In HSE06 and r²SCAN the carrier changes its orbital on the defect between the minima. The curves keep to one orbital, so barriers beyond that change are less sure."]}, "run_times": ["HSE06 relaxation and search for lower electronic states in our DFT code, 3 runs (170 atoms): 30 to 46 s each on one H200.", "HSE06 in our DFT code: both charges' relaxations, the points of both curves, and the searches for lower electronic states, 2 runs (80 to 170 atoms): 133 to 265 s each on one H200.", "HSE06 relaxation of the perfect supercell, and band edges in the primitive cell, in our DFT code, 3 runs (80 to 340 atoms): 13 to 27 s each on one H200.", "HSE06 electron–phonon couplings with the band edges in our DFT code, 2 runs (170 to 340 atoms): 204 to 1,131 s each on one H200.", "DD-r²SCAN in our DFT code: both charges' relaxations, the points of both curves, and the searches for lower electronic states (170 atoms): 363 s on one H200.", "DD-r²SCAN relaxation of the perfect supercell, and band edges in the primitive cell, in our DFT code (170 atoms): 17 s on one H200.", "HISS in our DFT code: both charges' relaxations, the points of both curves, and the searches for lower electronic states (170 atoms): 309 s on one H200.", "HISS relaxation of the perfect supercell, and band edges in the primitive cell, in our DFT code (170 atoms): 51 s on one H200.", "r²SCAN in our DFT code: both charges' relaxations, the points of both curves, and the searches for lower electronic states (170 atoms): 940 s on 32 vCPUs (AMD EPYC).", "r²SCAN relaxation of the perfect supercell, and band edges in the primitive cell, in our DFT code (170 atoms): 20 s on 32 vCPUs (AMD EPYC).", "HSE06 in our DFT code: both charges' relaxations, the points of both curves, and the searches for lower electronic states (340 atoms): 915 s on one H100.", "HSE06 search for the two states' crossing in all coordinates, in our DFT code (170 atoms): 686 s on one H200.", "HSE06 search for the two states' crossing in all coordinates, in our DFT code (170 atoms): 2,117 s on one H100.", "two points in the RPA on HSE06's orbitals in our DFT code, in the small cell, 2 runs (80 atoms): 184 to 195 s each on one H200."]}